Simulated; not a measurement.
{"formula": "Ba3Ti4Nb4O21", "space_group": "C2/c", "property": "refractive index and optical absorption", "method": {"name": "r²SCAN by independent particles, moved to HSE06's gap, without excitons, local fields, phonons or spin–orbit coupling", "program": "dft", "known_error": "In our tests on 54 crystals with direct gaps over 1.2 eV, it missed the refractive index measured below the gap by 3% on average, while Abbe numbers were about a quarter too high, and absorption near the edge was often only half the measured."}, "notes": ["The onsets share the error of HSE06's gap. In our tests on 25 oxides of early transition metals to which it gave 2 to 4 eV, HSE06 missed the measured gap, mostly an edge of absorption, by 0.4 eV on average, and was usually too wide.", "The remaining notes are on the crystal's structure and ground state.", "The gap in r²SCAN is typically 20 to 30% too narrow, by our tests."], "values": {"refractive_index_at_long_wavelengths": 2.23, "electronic_permittivity": 4.96, "refractive_index_at_589_nm": 2.31, "refractive_index_at_589_nm_by_polarisation": {"along b": 2.3, "at 28° from c": 2.31, "at 28° from a": 2.32}, "birefringence_at_long_wavelengths": 0.024, "birefringence_at_589_nm": 0.025, "abbe_number": 20, "onset_of_direct_absorption_at_1_per_μm_eV": 4.12, "onset_above_band_gap_eV": 0.56, "onset_of_direct_absorption_at_10_per_μm_eV": 4.43, "direct_absorption_at_589_nm_per_μm": 0, "efficiency_of_an_ideal_solar_cell_0.5_μm_thick_by_direct_absorption_percent": 0.0}, "structure": {"cell": {"a": 15.638, "b": 9.089, "c": 11.765, "beta": 90.08}, "sites": [["Ba", "4e", 0, 0.0884, 0.25], ["Ba", "8f", 0.1995, 0.2961, 0.75], ["Ti", "8f", 0.002, 0.2564, 0.5951], ["Ti", "8f", 0.1231, 0.3811, 0.4089], ["Nb", "8f", 0.12, 0.3722, 0.0958], ["Nb", "8f", 0.1646, 0.0077, 0.4968], ["O", "4e", 0, 0.7092, 0.25], ["O", "8f", 0.0008, 0.2934, 0.4258], ["O", "8f", 0.083, 0.1034, 0.9045], ["O", "8f", 0.086, 0.1052, 0.6028], ["O", "8f", 0.1004, 0.3987, 0.9265], ["O", "8f", 0.1002, 0.4028, 0.252], ["O", "8f", 0.1017, 0.3977, 0.573], ["O", "8f", 0.1563, 0.175, 0.3979], ["O", "8f", 0.1567, 0.1725, 0.1061], ["O", "8f", 0.2392, 0.4268, 0.4015], ["O", "8f", 0.2413, 0.4259, 0.1005]], "relaxed_in": "r²SCAN", "starting_structure": "a guess, made by putting other elements into another crystal's structure, and relaxing or resizing it with learned potentials"}, "ground_state": {"method": "r²SCAN", "program": "dft", "energy_above_hull_meV_per_atom": 0, "magnetic_order": "none"}, "notes_on_the_results": {"notes": ["Every transition is moved up by 1.02 eV, which makes the least direct gap 3.55 eV, as in HSE06. That is also its band gap.", "The transition across r²SCAN's least direct gap, at Γ, is forbidden or nearly so: its Kane energy 2|p|²/m is under 0.01 eV. The first transition at that point whose mean Kane energy is 1 eV or more lies 0.74 eV higher.", "Direct absorption that is under 1 per μm, but can still matter in a thick piece, begins at the least direct gap of 3.55 eV.", "Some polarisation reaches 1 per μm at 4.06 eV, and at 4.19 eV all of them do, a spread of 0.13 eV. The first polarisation lies along c and the last along a, 90° apart.", "Up to 11 eV, the mean ε₂, smoothed by 0.1 eV, has peaks of 6.8 at 5.6 eV and 4.4 at 10.2 eV."]}, "run_times": {"this_property": ["HSE06 single point with band energies (64 atoms, 16 k-points, bands at 3 k-points): 69 s on 32 vCPUs (AMD EPYC).", "r²SCAN single point with independent-particle optics (64 atoms, 18 k-points, 548 bands, k·p interpolation between the k-points): 4.8 min on 16 vCPUs (Intel Xeon).", "r²SCAN single point with independent-particle optics (64 atoms, 18 k-points, 1 k-point for the optics, 207 empty bands): 46 s on 16 vCPUs (AMD EPYC).", "Together these used 2.1 vCPU-hours."]}}